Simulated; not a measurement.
{"formula": "HfMn10Si2", "space_group": "Cmcm", "property": "orbital make-up of the electronic states", "method": {"name": "r²SCAN, with Löwdin's projections of the states", "program": "our DFT code", "known_error": "In our tests on 61 crystals, our DFT code and VASP agreed within 0.05 eV on a centre and 1 point on a share nine times in ten, but another choice of orbitals often changes a share by 10 to 60% of itself, and typically moves a centre by 0.1 eV, or by 0.3 for an early metal's d and 0.7 for a metal's p."}, "notes": ["Our DFT code projects the states on free atoms' orbitals, made orthogonal by Löwdin's method, and our own script averages over energy, so counts and shares are approximate.", "A shell's centre is the mean energy of the middle 80% of its filled states, over all its element's atoms, and its marks are the means around their 10% and 90% points. Its count includes its share of the bonds, so a formally empty shell has one too.", "Energies are from the Fermi level, and states are counted down to −12 eV, or −17 for Hf 5d and Si 3p. A shell may have gaps between its marks, so its centre is a mean and needn't be a level. Weight in a distant band can pull a mark far out, and the centre too.", "Densities of states are of both spins, and are converged to about 5%, except beside narrow peaks and in dips. Those at the Fermi level are averaged over about 0.1 eV, so beside a steep edge they take in its tail.", "The rest of the states lies in shells that aren't named, such as most elements' outer s, or in no orbital, as between the atoms. Most metals' empty p shells aren't projected on, so their neighbours' counts and shares take in part of that weight.", "These states are calculated without spin–orbit coupling, which would split Hf 5d.", "The remaining notes are on the crystal's structure and ground state.", "r²SCAN can give a metal moments that are too large, or that the real one lacks, and can choose the wrong order.", "r²SCAN's large moments on Mn made several metals' volumes over 5% too large in our tests."], "caution": "The crystal's structure or ground state is in some doubt; see the notes after the results.", "structure": {"cell": {"a": 8.638, "b": 9.88, "c": 8.424}, "sites": [["Hf", "4c", 0, 0.1212, 0.25], ["Mn", "8e", 0.22, 0, 0], ["Mn", "8f", 0, 0.1552, 0.5982], ["Mn", "8f", 0, 0.3854, 0.0771], ["Mn", "8g", 0.1523, 0.6238, 0.25], ["Mn", "8g", 0.2658, 0.867, 0.25], ["Si", "8d", 0.25, 0.25, 0]], "relaxed_in": "r²SCAN", "starting_structure": "a calculated one from the Alexandria database"}, "values": {"filled_shells": {"Hf 5d": {"electrons_per_atom": 3.2, "centre_eV": -2.29, "lower_mark_eV": -5.3, "upper_mark_eV": -0.4}, "Mn 3d": {"electrons_per_atom": 5.7, "centre_eV": -2.83, "lower_mark_eV": -4.5, "upper_mark_eV": -0.9}, "Si 3p": {"electrons_per_atom": 3.4, "centre_eV": -4.22, "lower_mark_eV": -6.3, "upper_mark_eV": -1.2}}, "states_at_the_fermi_level_per_eV_per_atom": 0.58, "mean_states_per_eV_per_atom_in_ranges_from_the_fermi_level": {"−1.5 to 0 eV": 0.76, "−0.3 to 0 eV": 0.56, "0 to 0.3 eV": 0.76, "0 to 1.5 eV": 0.96}, "shares_at_the_fermi_level_percent": {"Mn 3d": 74, "Hf 5d": 8, "Si 3p": 5, "the rest": 12}, "states_at_the_fermi_level_per_eV_per_atom_of_its_element": {"Hf 5d": 0.64, "Mn 3d": 0.57, "Si 3p": 0.18}}, "ground_state": {"method": "r²SCAN", "program": "our DFT code", "energy_above_hull_meV_per_atom": 86, "magnetic_order": "ferrimagnetic", "kind_of_order_is_decided_in_this_method": false}, "notes_on_the_results": {"notes": ["Within 1.5 eV of the Fermi level the density of states, per eV and atom and averaged over about 0.1 eV, is highest (1.26) at the upper end of that range. Within 1.5 eV of the Fermi level it is lowest (0.56) at −0.10 eV.", "The remaining notes are on the crystal's structure and ground state.", "The magnetic order is undecided, since the lowest states are too close to rank with confidence."]}, "run_times": {"this_property": ["Our DFT code, r²SCAN single point with density of states (26 atoms, 180 k-points, 800-point k-mesh for the density of states, spin-polarised): 6.2 min on 16 vCPUs (Intel Xeon)."]}}